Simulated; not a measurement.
{"formula": "In2TiO5", "space_group": "Pnma", "property": "lattice thermal conductivity", "of": {"temperature_K": 600}, "method": {"name": "the phonons' Boltzmann equation with three-phonon, four-phonon and isotope scattering, and wave-like tunnelling between branches, on forces from r²SCAN", "program": "The DFT code, phono3py 4.13 and FourPhonon 1.3, with our own scripts for the force constants", "known_error": "In our test of r²SCAN near 300 K on 7 crystals with such strongly damped phonons, it was typically a factor of 1.4 from the measured value, and mostly too low."}, "notes": ["The crystal is taken as perfectly ordered, and any mixing of its elements on one kind of site, as in a solid solution, would usually lower the conductivity, and greatly if their masses differ widely.", "The conductivity is a mean over directions, for the perfect lattice as it is at 0 K, whether or not that survives to this temperature.", "The force constants were fitted to the forces in 46 randomly displaced supercells, with Born charges found by perturbation theory with r²SCAN.", "The strongest bonds set the cubic forces' share, which says little of a loosely held atom.", "The carriers' medians are weighted by the heat that each mode carries, and that of the free path needn't be the product of the other two. These medians follow whichever modes still carry the heat, so more scattering can raise them.", "Branches are counted from the lowest at each wavevector.", "The phonons' mesh has 165 wavevectors, and a listed mode's share of the heat is that of all its equivalent wavevectors together. The modes nearest Γ also stand for the longer waves that the mesh misses, so their shares, and those of the lowest frequencies, depend on the mesh.", "Tunnelling between branches is in the conductivity, and is left out of the shares of the heat and of the medians. Tunnelling isn't calculated again for any figure in grains, with one isotope or without four-phonon scattering.", "The grains' walls are taken to scatter every phonon.", "Wavevectors q are in the reciprocal axes of the conventional cell.", "The remaining notes are on the crystal's structure and ground state.", "The gap in r²SCAN is typically 20 to 30% too narrow, by our tests."], "caution": "Some of these results are doubtful; see the notes after them.", "values": {"conductivity_W_per_m_K": 3.0, "conductivity_by_axis_W_per_m_K": {"a": 2.9, "b": 3.6, "c": 2.6}, "isotopically_pure_conductivity_W_per_m_K": 3.0, "conductivity_in_100_nm_grains_W_per_m_K": 2.5, "lattice_thermal_diffusivity_mm2_per_s": 0.93, "isochoric_heat_capacity_MJ_per_m3_K": 3.24, "heat_carriers": {"median_free_path_nm": 20, "median_speed_km_per_s": 3.3, "median_lifetime_ps": 5.1, "percent_of_heat_capacity_that_carries_half_the_heat": 0.34}, "frequency_below_which_heat_is_carried_cm-1": {"50%": 60, "90%": 362}, "percent_of_heat_by_frequency_cm-1": {"0 to 100": 71, "100 to 200": 14, "200 to 300": 4, "300 to 400": 2, "400 to 500": 2, "500 to 600": 2, "600 to 700": 1, "over 700": 4}, "percent_of_heat_by_branch": {"1": 20, "2": 21, "3": 16, "4": 3, "5": 9, "6": 1, "7 to 96": 31}, "modes_that_carry_the_most_heat": [{"branch": 3, "at": "q = (0, 0, 1/3)", "equivalent_wavevectors": 2, "frequency_cm-1": 49, "speed_km_per_s": 6.3, "lifetime_ps": 16, "percent_of_heat": 7.0}, {"branch": 2, "at": "q = (1/5, 0, 0)", "equivalent_wavevectors": 2, "frequency_cm-1": 34, "speed_km_per_s": 3.5, "lifetime_ps": 40, "percent_of_heat": 6.6}, {"branch": 1, "at": "q = (0, 1/11, 0)", "equivalent_wavevectors": 2, "frequency_cm-1": 31, "speed_km_per_s": 3.4, "lifetime_ps": 34, "percent_of_heat": 5.1}, {"branch": 3, "at": "q = (1/5, 0, 0)", "equivalent_wavevectors": 2, "frequency_cm-1": 58, "speed_km_per_s": 6.0, "lifetime_ps": 7.4, "percent_of_heat": 3.6}, {"branch": 5, "at": "q = (1/5, 1/11, 0)", "equivalent_wavevectors": 4, "frequency_cm-1": 82, "speed_km_per_s": 5.5, "lifetime_ps": 5.1, "percent_of_heat": 3.3}, {"branch": 1, "at": "q = (1/5, 0, 1/3)", "equivalent_wavevectors": 4, "frequency_cm-1": 39, "speed_km_per_s": 3.0, "lifetime_ps": 14, "percent_of_heat": 2.9}, {"branch": 2, "at": "q = (1/5, 0, 1/3)", "equivalent_wavevectors": 4, "frequency_cm-1": 42, "speed_km_per_s": 3.3, "lifetime_ps": 12, "percent_of_heat": 2.8}, {"branch": 5, "at": "q = (0, 1/11, 1/3)", "equivalent_wavevectors": 4, "frequency_cm-1": 76, "speed_km_per_s": 5.7, "lifetime_ps": 3.9, "percent_of_heat": 2.6}], "heat_capacity_weighted_anharmonic_linewidth_percent_of_frequency": 7.6, "cubic_forces_at_classical_thermal_displacements_percent_of_harmonic": 22, "four_phonon_percent_of_heat_carrying_phonons_scattering": 12, "tunnelling_percent_of_conductivity": 33}, "structure": {"cell": {"a": 7.277, "b": 3.5, "c": 14.955}, "sites": [["In", "4c", 0.0999, 0.25, 0.0835], ["In", "4c", 0.1725, 0.25, 0.7395], ["Ti", "4c", 0.1088, 0.25, 0.4222], ["O", "4c", 0.2411, 0.25, 0.3195], ["O", "4c", 0.3464, 0.25, 0.4957], ["O", "4c", 0.3714, 0.25, 0.1487], ["O", "4c", 0.4264, 0.25, 0.9545], ["O", "4c", 0.4391, 0.25, 0.6756]], "relaxed_in": "r²SCAN", "starting_structure": "a calculated one from the Materials Project"}, "ground_state": {"method": "r²SCAN", "program": "dft", "energy_above_hull_meV_per_atom": 0, "magnetic_order": "none"}, "notes_on_the_results": {"notes": ["The conductivity would be 9% higher without four-phonon scattering, and unchanged in the relaxation-time approximation.", "Our own correction for the longest sound waves, which phono3py's mesh samples poorly, gives 14% of the conductivity.", "At 600 K its phonons are strongly damped. Heat then also shifts their frequencies, which is left out, and can change the value by a third or more.", "A separate calculation of its harmonic spectrum, by frozen waves, found no imaginary mode at its own wavevectors."]}, "run_times": {"this_property": ["Drawing of randomly displaced supercells: 3 s on 4 vCPUs (AMD EPYC).", "r²SCAN single point, 50 runs: from 11 s (128 atoms, 2 k-points) to 34 s (160 atoms, 4 k-points) on 16 vCPUs (AMD EPYC), summing to 16 min.", "r²SCAN DFPT permittivity and Born charges with their ground state (32 atoms, 42 k-points, 42-point k-mesh for the density and further k-points of its own for the field's response): 39 s on 16 vCPUs (AMD EPYC).", "phono3py and FourPhonon, phonon Boltzmann transport with three-phonon scattering and randomly sampled four-phonon processes, after a fit of force constants to given forces (32 atoms, 165 three-phonon q-points): 7.5 min on 16 vCPUs (Intel Xeon).", "Together these used 6.4 vCPU-hours."]}}